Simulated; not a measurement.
{"property": "core-level binding energies and their shifts (XPS)", "surface": "bare RuAl(110)", "species": "SiMe3(NHSiMe3) (hexamethyldisilazane), adsorbed whole. 2 of its H are each bonded to 1 Ru of the surface.", "structure_from": "r²SCAN+rVV10 in our DFT code relaxed it, after a search with a learned potential. It's the lowest structure found in which the adsorbate stays whole, but the search also met a lower product of a reaction. In that functional it lies at -1.19 eV from the clean slab and the free adsorbate.", "series": ["Core levels after adsorption of trimethylsilyl compounds, Me3SiX, on bare RuAl(110), changing the group X", "Core levels after adsorption of SiMe3(NHSiMe3) on bare silicides and aluminides, changing the compound"], "slab": "The slab was cut from the bulk crystal, with 4 atomic layers. The lowest 2 are held at the bulk's places. Here its cell has 32 Ru, 32 Al, 2 Si, 6 C, 19 H and N in all, on 1.00 nm², which makes 1.00 of the added species per nm².", "definition": "A binding energy is the energy that takes one electron out of that atom's core shell, with the other electrons relaxed and the nuclei held, as in the main line of an X-ray photoelectron spectrum (XPS). It counts from the Fermi level. For a shift from a gas, the clean face's work function is added. A shift is this line less the other, so that a positive one is a higher binding energy. Its initial-state part is the change in the depth of the shell's Kohn–Sham level without a hole, and its final-state part is the rest, which is negative where the hole is better screened. Satellites, multiplets and vibrations are left out.", "method": "Plane-wave PAW DFT in VASP 6.6.1, in r²SCAN, RPBE and PBEsol, all on that one structure, with a cutoff of 450 eV, real-space projectors, Gaussian smearing of 0.15 eV, a Γ-centred 3×3 mesh, and the Coulomb kernel cut off across the vacuum. The PAW files are Ru, Al_GW, Si_GW, C, H and N_GW. Each energy is the difference of two self-consistent total energies, with and without the hole (ΔSCF). The hole is spherical and has no spin, and the rest of the core is frozen. The runs have no spin. The electron goes to the Fermi level. Our own classical correction, for a charge and its mirror image with the calculated dipole, takes out the repulsion of the hole's periodic images. Charges are Bader's, from critic2, and count the hole's own. They're only a rough guide to a shift, since a hole makes its atom's basin swell, and the border between two atoms of one element moves easily. So a species' gain of Bader electrons overstates what the hole draws from the slab, most of all where its atom is bonded to the surface. A bond here is a distance within about 0.4 Å of the sum of two covalent radii.", "scale": "The calculation gives only differences, so each functional is made to match one measured line of each element, which no shift depends on: Si 2p3/2 at 107.1 eV in SiH4 gas (our estimate from the 107.3 eV that Ozaki et al., 2016 give for Si 2p, which we take for the doublet's centre); N 1s at 405.52 eV in NH3 gas (as given by Jana and Herbert, 2023); C 1s at 290.84 eV in CH4 gas (as given by Wang and Chong, 2025); Ru 3d5/2 at 280 eV from the Fermi level in ruthenium (as given by the X-Ray Data Booklet); Al 2p3/2 at 72.7 eV from the Fermi level in aluminium (as given by Preobrajenski et al., 2021).", "known_errors": "Our lab check was on faces of metals, clean and with atoms or small molecules. r²SCAN missed 19 measured shifts of the substrate's own top atoms by 0.07 eV on average, or 20% of their mean size (RPBE by 0.06 eV and PBEsol by 0.06 eV), and by 0.1 at most, and had the right sign in 15 of the 15 of 0.2 eV or more. It missed 34 binding energies by 0.20 eV on average, or 0.05% (RPBE by 0.26 eV and PBEsol by 0.27 eV), and by 0.7 at most. In a change of those from one species or surface to another it missed by 0.29 eV, or 23% of the changes' mean size. That met our own marks. It had no case like this one, with such a species on this sort of substrate, so these values' errors may be larger. The scale of Ru and Al is set in a metallic crystal, and carries over to other materials less well. On such scales r²SCAN's binding energies of gases were off from measurements by -0.1 to +0.1 eV for Sn, -1.2 to -0.3 eV for Ti, -1.1 to -0.3 eV for Cr, +0.3 to +0.4 eV for Fe and +0.2 to +0.9 eV for Co (at most 0.3%), and no other element was tested. A distance between such a line and another element's has that error too, and shifts between like compounds should be surer. On the molecules by which we chose the PAW files, r²SCAN's shifts differed on average from those of all-electron PySCF, whose whole core relaxes, by 0.18 eV for Si (7%; 6 molecules; 0.11 eV in the final-state part alone), 0.04 eV for N (1%; 8 molecules; 0.02 eV in the final-state part alone), 0.05 eV for C (1%; 10 molecules; 0.03 eV in the final-state part alone), 0.34 eV for Ru (5%; 3 molecules; 0.07 eV in the final-state part alone) and 0.15 eV for Al (6%; 6 molecules; 0.09 eV in the final-state part alone). In tests on Al, Cu or Ru, a line moved by 0.02 eV on average and 0.07 at most with the holes twice as far apart, at the same coverage (6 holes, in PBEsol); by 0.01 eV on average and 0.02 at most with a finer k-mesh (6 holes, in PBEsol); by 0.04 eV on average and 0.14 at most with a cutoff of 600 eV and exact projectors (6 holes, in r²SCAN). At the top of a tall species the holes' distance moved one by 0.11 eV. No thicker slab of a metal was tested. No shift of a surface species from a free molecule was checked against measurements, and such a one also has the error of the face's vacuum level. The lines are for this coverage, and include the field of the species in the other cells. In three PBEsol tests outside metals, a quarter of the coverage moved a line by 0.14 to 0.37 eV, or 14 to 27% of the species' change to the vacuum level. A line also depends on its structure: bonds 0.02 Å shorter moved one molecule's Hf 4f by 0.22 eV.", "substrate": {"about": "Its own lines are of a hole in a supercell of 128 atoms of the bulk crystal, at the slab's calculated lattice. The scales' crystals have lattices of their own, so even a pure metal's line can differ a little from the one that sets its scale.", "binding_energy_eV": {"Ru 3d5/2": {"r²SCAN": 278.67, "RPBE": 278.71, "PBEsol": 278.68}, "Al 2p3/2": {"r²SCAN": 71.62, "RPBE": 71.71, "PBEsol": 71.67}}, "clean_face's_work_function_eV": {"r²SCAN": 4.75, "RPBE": 4.58, "PBEsol": 4.8}, "work_function_with_the_species_in_r²SCAN_eV": 3.89}, "lines": [{"line": "Si 2p3/2", "atom": "Si1", "which_is": "Si in SiMe3(NHSiMe3), bonded to N and 3 C", "atoms_like_it_with_itself": 2, "bond_lengths_ang": {"N": [1.73], "C": [1.86, 1.87, 1.88]}, "height_over_the_clean_face's_outermost_heavy_atom_ang": 4.1, "doubt": "With a hole in every cell the work function is under 2 eV, so the species probably draws too many electrons. In one such test, putting the holes twice as far apart cut those by 30%, and the line by 0.11 eV.", "binding_energy_eV": {"r²SCAN": 100.74, "RPBE": 100.72, "PBEsol": 100.67}, "shifts": [{"from": "free SiMe3(NHSiMe3)'s Si bonded to N and 3 C", "eV": {"r²SCAN": -0.41, "RPBE": -0.5, "PBEsol": -0.42}, "initial-state_part_in_r²SCAN_eV": 1.08, "final-state_part_in_r²SCAN_eV": -1.49}], "in_r²SCAN": {"bader_charge_without_and_with_the_hole_e": [2.88, 2.16], "species'_gain_of_bader_electrons_with_the_hole": 0.38, "correction_for_the_hole's_images_already_included_eV": -0.18}}, {"line": "N 1s", "atom": "N2", "which_is": "N in SiMe3(NHSiMe3), bonded to H and 2 Si", "atoms_like_it_with_itself": 1, "bond_lengths_ang": {"H": [1.02], "Si": [1.73, 1.73]}, "height_over_the_clean_face's_outermost_heavy_atom_ang": 3.7, "binding_energy_eV": {"r²SCAN": 397.78, "RPBE": 397.76, "PBEsol": 397.8}, "shifts": [{"from": "free SiMe3(NHSiMe3)'s N bonded to H and 2 Si", "eV": {"r²SCAN": -0.58, "RPBE": -0.68, "PBEsol": -0.6}, "initial-state_part_in_r²SCAN_eV": 1.06, "final-state_part_in_r²SCAN_eV": -1.64}], "in_r²SCAN": {"bader_charge_without_and_with_the_hole_e": [-1.98, -1.58], "species'_gain_of_bader_electrons_with_the_hole": 0.38, "correction_for_the_hole's_images_already_included_eV": -0.14}}, {"line": "C 1s", "atom": "C3", "which_is": "C in SiMe3(NHSiMe3), bonded to 3 H and Si", "atoms_like_it_with_itself": 6, "bond_lengths_ang": {"H": [1.09, 1.09, 1.09], "Si": [1.87]}, "height_over_the_clean_face's_outermost_heavy_atom_ang": 5.8, "doubt": "With a hole in every cell the work function is under 2 eV, so the species probably draws too many electrons. In one such test, putting the holes twice as far apart cut those by 30%, and the line by 0.11 eV. The hole draws much of an electron from the slab, although it lies over 4 Å above the surface. That state may be weak in a spectrum, whose main line would then lie higher.", "binding_energy_eV": {"r²SCAN": 284.98, "RPBE": 284.92, "PBEsol": 284.91}, "shifts": [{"from": "free SiMe3(NHSiMe3)'s C bonded to 3 H and Si", "eV": {"r²SCAN": 0.14, "RPBE": -0.05, "PBEsol": 0.07}, "initial-state_part_in_r²SCAN_eV": 1.07, "final-state_part_in_r²SCAN_eV": -0.93}], "in_r²SCAN": {"bader_charge_without_and_with_the_hole_e": [-0.75, -1.42], "species'_gain_of_bader_electrons_with_the_hole": 0.54, "range_of_the_like_atoms'_initial-state_shifts_from_this_one_eV": [-0.15, 0.27], "correction_for_the_hole's_images_already_included_eV": -0.22}}, {"line": "Ru 3d5/2", "atom": "Ru4", "which_is": "surface Ru bonded to H, 6 Al and 4 Ru", "atoms_like_it_with_itself": 2, "bond_lengths_ang": {"H": [2.05], "Al": [2.57, 2.58, 2.58, 2.59, 2.6, 2.6], "Ru": [2.98, 3.0, 3.01, 3.01]}, "height_over_the_clean_face's_outermost_heavy_atom_ang": 0.1, "binding_energy_eV": {"r²SCAN": 278.61, "RPBE": 278.64, "PBEsol": 278.64}, "shifts": [{"from": "the substrate's own line", "eV": {"r²SCAN": -0.06, "RPBE": -0.07, "PBEsol": -0.05}, "initial-state_part_in_r²SCAN_eV": 0.05, "final-state_part_in_r²SCAN_eV": -0.11}], "in_r²SCAN": {"bader_charge_without_and_with_the_hole_e": [-1.72, -1.55], "range_of_the_like_atoms'_initial-state_shifts_from_this_one_eV": [0.0, 0.06], "correction_for_the_hole's_images_already_included_eV": 0.0}}], "agreement_of_the_functionals": {"shifts_whose_sign_they_agree_on": 2, "shifts_whose_sign_they_disagree_on": 0, "other_shifts_within_0.1_eV_of_zero_in_one_or_more": 2, "their_mean_span": "0.10 eV, or 34% of the shifts' mean size"}, "clean_face's_top_atoms'_binding_energies_in_r²SCAN_eV": ["Ru bonded to 6 Al and 4 Ru, 0.0 Å deep: 278.53", "Ru bonded to 8 Al and 6 Ru, 2.1 Å deep: 278.81"], "structure": {"about": "In Å, with z along the outward normal. The atoms with lines are numbered, and the rest of the species and the slab's nearest atoms follow.", "cell_ang": [[11.907, 0.0, 0.0], [-5.954, 8.42, 0.0], [0.0, 0.0, 23.0]], "atoms": ["Si1 0.00 0.00 0.00", "N2 0.71 1.52 -0.41", "C3 -0.71 0.06 1.72", "Ru4 -1.39 3.75 -4.05", "C -1.39 -0.43 -1.20", "H -0.80 -0.53 -2.15", "H -1.88 -1.38 -0.99", "H -2.14 0.36 -1.28", "C 1.32 -1.30 -0.19", "H 1.77 -1.23 -1.19", "H 0.93 -2.31 -0.09", "H 2.13 -1.17 0.54", "H -1.56 0.74 1.79", "H 0.03 0.37 2.46", "H -1.08 -0.93 2.01", "C 1.64 4.21 -0.87", "Si 0.26 3.18 -0.15", "C -1.34 3.60 -1.05", "C 0.05 3.56 1.66", "H 2.58 4.08 -0.32", "H 1.41 5.27 -0.91", "H 1.87 3.88 -1.91", "H -1.19 3.21 -2.08", "H -2.22 3.09 -0.65", "H -1.54 4.67 -1.08", "H -0.16 4.63 1.80", "H 0.95 3.32 2.22", "H -0.78 3.01 2.11", "H 1.43 1.43 -1.12", "Ru -1.38 -0.47 -4.04", "Ru 1.62 3.74 -4.08", "Al -2.87 5.85 -4.11", "Al -2.88 1.64 -4.14", "Al 0.11 5.84 -4.13", "Al 0.11 1.64 -4.14", "Al -2.86 3.74 -6.19", "Al 0.11 3.74 -6.18", "Ru -4.37 3.74 -4.11", "Al -5.84 5.85 -4.13", "Ru -1.38 5.84 -6.20", "Ru -1.38 1.64 -6.20", "Ru -4.34 7.95 -4.11", "Al -2.87 -2.56 -4.14", "Al -2.86 10.05 -4.11", "Ru -7.33 3.74 -4.12"]}, "run_times": ["the ground state of a slab in VASP, in PBEsol and then RPBE and then r²SCAN (92 atoms): 1,394 s on 16 vCPUs (AMD EPYC).", "a core hole of a slab in VASP, in PBEsol and then RPBE and then r²SCAN, 4 runs (92 atoms): 876 to 1,706 s each on 16 vCPUs (AMD EPYC, Intel Xeon)."]}